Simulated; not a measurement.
{"material": "Hf0.5Zr0.5O2 with Al on 6.25% of the cation sites, Si on 3.12% of the cation sites and compensating vacancies on 1.56% of the O sites, stress-free", "series": ["Fluorite oxides with 2 Al on cation sites, 1 Si on cation sites and 1 anion vacancy, in a cell of 32 formula units, stress-free: the host changes", "Hf0.5Zr0.5O2 with 2 X on cation sites, 1 Si on cation sites and 1 anion vacancy, in a cell of 32 formula units, stress-free: the element X changes", "Hf0.5Zr0.5O2 with 2 Al on cation sites, 1 X on cation sites and 1 anion vacancy, in a cell of 32 formula units, stress-free: the element X changes", "Hf0.5Zr0.5O2 with 2n Al on cation sites, n Si on cation sites and n anion vacancies, in a cell of 32 formula units, stress-free: the number n changes"], "method": "Plane-wave PAW DFT in our DFT code, with static nuclei, in a neutral periodic cell of 32 formula units, Zr15Hf14Al2SiO63. Structures were searched with the learned potential PET-MAD, which also proposed the steps, and relaxed on r²SCAN+rVV10's forces at the k-point (¼, ¼, ¼). Values in r²SCAN, PBEsol and LDA are each relaxed again in that functional, on its own lattice, and HSE06's are single points on the r²SCAN+rVV10 structures. Energies, gaps and charges are taken on four k-points that include Γ, after a search for lower electronic states, which also tries spin in the main method, and in the others if the gap is narrow. A gap is between the last filled and the first empty level there, a defect's included. The smooth cutoff is centred at 570 eV, or 510 eV in HSE06. The cell's edges are free and its angles held. The polar phase's long axis is a, its polar and spacer layers alternate along b, and its polar axis is c. Space groups are those of the pure oxides. The starting state was tested for a plateau by relaxing its atoms further, towards 0.001 eV/Å, and then its cell if they moved, and any fall of over 0.5 meV per formula unit was kept. The reversed states and any minimum on a route weren't tested so. The cations are in one fixed quasi-random arrangement. Coordinations are Hoppe's effective ones, with their weighted bond lengths. The dopants' and vacancies' sites aren't searched again in the reversed state, so it can differ in energy. Uniform reversal is a climbing elastic band on which the rows of anions along c are held in step, as is the ions' net shift along a and b. The atoms are otherwise free. A barrier is its top over the starting state. That top wasn't tested for a second unstable direction, so a lower way may lie beside it. The polarisation is half the charge that a reversal moves along c, by Berry phases. Those phases, and the images' and the reversed state's energies, are at (¼, ¼, ¼). The steepest slope is the field along c at which the band's own path would run downhill throughout. Nothing is relaxed in a field, so it only estimates the intrinsic coercive field. Real films switch by nuclei and moving walls, at lower fields. The free path holds no atoms, and its barrier depends on the cell's size. It was searched with PET-MAD, on which its way between the saddles rests. The other methods have only the saddle that is highest in the main one.", "known_errors": ["The checks against measurements give mean differences, for r²SCAN+rVV10 unless another method is named. Our marks were set beforehand. A value's is in brackets, and changes between compositions or stresses have to be within 50% of their size, with 80% going the right way.", "The polarisation by the tetragonal route, against spontaneous ones inferred from Y-doped HfO2 films: 12% off on 3 values (mark 20%). This met our marks.", "That polarisation, against √3 times the remanent one of (111) HfO2 films with Ce, Y or Zr: 2.1 times as large on 5 values (mark 20%); the changes are 46% off; 2 of 2 go the right way. This missed our marks. A remanent value counts only the part of a film that is polar and switches.", "The steepest slope of a uniform reversal's energy against its polarisation, on the route where it's least, against the coercive fields along c of (111) HfO2 films with Ce, Y or Zr: 7.7 times as large on 5 values (mark 50%). This missed our marks. Films switch by nuclei and moving walls.", "Barriers have no measured values. Other dopants weren't checked, nor the effects of vacancies or strain.", "VASP's r²SCAN+rVV10 differs by 4% on 22 barriers (of 74 meV per formula unit on average).", "In undoped crystals, on 24 barriers (of 106 meV per formula unit on average), the differences from the RPA are 5% for r²SCAN+rVV10, 7% for r²SCAN, 5% for PBEsol, 9% for LDA and 12% for HSE06.", "The free path is searched twice, the second time harder, and the lower sound one is kept. ", "Our DFT code warns that the Berry phases' mesh is coarse, but 2×2×4 k-points changed 15 polarisations by 0.3% at most.", "Another quasi-random arrangement of the dopants changed 48 uniform barriers by 11% on average, and 37 meV per formula unit at most."], "doubts": ["Some of these results are doubtful; see the notes after them."], "starting_state": {"r²SCAN+rVV10": {"a_b_c_A": [5.248, 4.991, 5.042], "volume_per_cation_site_A3": 33.02, "by_element": {"Al": {"coordination": 5.0, "bond_A": 1.89, "bader_charge_e": 2.59}, "Hf": {"coordination": 6.4, "bond_A": 2.117, "bader_charge_e": 2.73}, "Zr": {"coordination": 6.4, "bond_A": 2.133, "bader_charge_e": 2.69}, "Si": {"coordination": 5.8, "bond_A": 1.807, "bader_charge_e": 3.32}, "O": {"coordination": 3.1, "bond_A": 2.089, "bader_charge_e": -1.38}}, "mean_anion_shifts_from_fluorite_A": {"tetragonal_along_a": 0.368, "polar_along_c": 0.194, "antipolar_along_c": 0.236}}, "gap_eV": {"r²SCAN+rVV10": 4.07, "HSE06": 5.2}}, "uniform_reversal": {"by the tetragonal structure": {"motion": "The threefold oxygens go back through their fluorite sites, and the same layers end polar.", "no_band_to_a_reversed_state": "In r²SCAN+rVV10 the reversed state relaxed to a structure nearer to the tetragonal phase. It ended 0.25 Å rms from the pure tetragonal phase, with 0 atoms over 0.7 Å from its sites, and 7% of the way to the polar phase.", "r²SCAN+rVV10": {"tetragonal_minimum": "a distorted one, in which only 67% of the Hf and Zr that could have eight bonds keep them", "anions'_mean_travel_against_the_cations_A": 0.183, "effective_charge_of_an_anion_over_that_travel_e": -1.93, "images": {"charge_switched_uC_per_cm2": [0.0, 5.3, 9.2, 13.1, 20.8, 27.8, 33.8], "energy_meV_per_formula_unit": [0.0, 4.4, 10.1, 12.1, 6.0, -4.2, -9.4], "largest_force_left_eV_per_A": 0.03}}, "top": {"r²SCAN+rVV10": {"a_b_c_A": [5.232, 5.015, 5.044], "volume_per_cation_site_A3": 33.08, "by_element": {"Al": {"coordination": 4.6, "bond_A": 1.87, "bader_charge_e": 2.59}, "Hf": {"coordination": 6.2, "bond_A": 2.111, "bader_charge_e": 2.73}, "Zr": {"coordination": 6.3, "bond_A": 2.132, "bader_charge_e": 2.69}, "Si": {"coordination": 4.1, "bond_A": 1.708, "bader_charge_e": 3.31}, "O": {"coordination": 3.0, "bond_A": 2.079, "bader_charge_e": -1.38}}, "mean_anion_shifts_from_fluorite_A": {"tetragonal_along_a": 0.344, "polar_along_c": 0.12, "antipolar_along_c": 0.142}}, "gap_eV": {"r²SCAN+rVV10": 4.07, "HSE06": 5.21}}}, "with the layers changing roles": {"motion": "The spacer layers turn polar as the polar ones turn into spacers. Halfway is the Pbcn structure, or the tetragonal one where the antipolar shift vanishes.", "barrier_meV_per_formula_unit": {"r²SCAN+rVV10": 25.9, "PBEsol": 29.2, "LDA": 28.0, "HSE06": 25.5}, "polarisation_uC_per_cm2": {"r²SCAN+rVV10": 32.8, "PBEsol": 35.3, "LDA": 37.2}, "steepest_slope_as_a_field_there_and_back_MV_per_cm": {"r²SCAN+rVV10": [7.4, 4.1], "PBEsol": [7.2, 5.4], "LDA": [6.5, 3.2]}, "reversed_state's_energy_meV_per_formula_unit": {"r²SCAN+rVV10": 19.4, "PBEsol": 19.4, "LDA": 22.9}, "antipolar_shift_near_halfway_A": {"r²SCAN+rVV10": 0.06, "PBEsol": 0.05, "LDA": 0.07}, "r²SCAN+rVV10": {"anions'_mean_travel_against_the_cations_A": 0.35, "effective_charge_of_an_anion_over_that_travel_e": -1.96, "images": {"charge_switched_uC_per_cm2": [0.0, 4.2, 7.6, 10.4, 13.5, 18.3, 24.7, 43.5, 54.0, 55.1, 57.9, 61.4, 65.6], "energy_meV_per_formula_unit": [0.0, 1.8, 5.7, 10.1, 14.3, 18.1, 20.0, 19.2, 25.9, 25.7, 24.2, 21.2, 19.4], "largest_force_left_eV_per_A": 0.08}}, "top": {"r²SCAN+rVV10": {"a_b_c_A": [5.233, 5.014, 5.041], "volume_per_cation_site_A3": 33.07, "by_element": {"Al": {"coordination": 4.6, "bond_A": 1.864, "bader_charge_e": 2.59}, "Hf": {"coordination": 6.0, "bond_A": 2.105, "bader_charge_e": 2.73}, "Zr": {"coordination": 6.3, "bond_A": 2.131, "bader_charge_e": 2.69}, "Si": {"coordination": 4.8, "bond_A": 1.758, "bader_charge_e": 3.31}, "O": {"coordination": 3.0, "bond_A": 2.079, "bader_charge_e": -1.38}}, "mean_anion_shifts_from_fluorite_A": {"tetragonal_along_a": 0.34, "polar_along_c": -0.09, "antipolar_along_c": 0.121}}, "gap_eV": {"r²SCAN+rVV10": 4.05, "HSE06": 5.17}}}, "across the cation planes": {"motion": "The threefold oxygens go on through a plane of cations, by the Pbcm structure. That moves charge the opposite way to the other two routes.", "barrier_meV_per_formula_unit": {"r²SCAN+rVV10": 156.9, "r²SCAN": 165.2, "PBEsol": 151.8, "LDA": 151.4, "HSE06": 177.4}, "polarisation_uC_per_cm2": {"r²SCAN+rVV10": 82.1, "r²SCAN": 83.3, "PBEsol": 80.7, "LDA": 79.8}, "steepest_slope_as_a_field_there_and_back_MV_per_cm": {"r²SCAN+rVV10": [15.0, 35.4], "r²SCAN": [15.0, 36.2], "PBEsol": [15.4, 32.0], "LDA": [16.4, 32.1]}, "reversed_state's_energy_meV_per_formula_unit": {"r²SCAN+rVV10": 13.2, "r²SCAN": 7.9, "PBEsol": 16.2, "LDA": 21.6}, "r²SCAN+rVV10": {"anions'_mean_travel_against_the_cations_A": 0.854, "effective_charge_of_an_anion_over_that_travel_e": -2.01, "images": {"charge_switched_uC_per_cm2": [0.0, 9.0, 17.2, 30.4, 45.8, 63.6, 83.3, 98.6, 113.5, 127.4, 141.1, 150.3, 158.4, 164.3], "energy_meV_per_formula_unit": [0.0, 10.6, 28.4, 67.2, 110.8, 144.9, 157.0, 152.7, 141.3, 115.1, 89.8, 65.1, 18.5, 13.2], "largest_force_left_eV_per_A": 0.04}}, "top": {"r²SCAN+rVV10": {"a_b_c_A": [5.236, 4.937, 5.035], "volume_per_cation_site_A3": 32.54, "by_element": {"Al": {"coordination": 4.8, "bond_A": 1.895, "bader_charge_e": 2.59}, "Hf": {"coordination": 6.4, "bond_A": 2.123, "bader_charge_e": 2.72}, "Zr": {"coordination": 6.1, "bond_A": 2.117, "bader_charge_e": 2.67}, "Si": {"coordination": 4.8, "bond_A": 1.739, "bader_charge_e": 3.29}, "O": {"coordination": 3.0, "bond_A": 2.069, "bader_charge_e": -1.37}}, "mean_anion_shifts_from_fluorite_A": {"tetragonal_along_a": 0.351, "polar_along_c": 0.623, "antipolar_along_c": 0.664}}, "gap_eV": {"r²SCAN+rVV10": 4.0, "HSE06": 5.13}}}}, "easiest_uniform_route": {"r²SCAN+rVV10": "with the layers changing roles", "PBEsol": "with the layers changing roles", "LDA": "with the layers changing roles", "HSE06": "with the layers changing roles"}, "lowest_free_path_found": {"search": "PET-MAD relaxed 8 paths, towards 2 reversed states. The one that was kept, by its r²SCAN+rVV10 top, began as the route with the layers changing roles, taken as a moving front. It has 3 high summits in PET-MAD, of which r²SCAN+rVV10 refined 2.", "barrier_meV_per_formula_unit": {"r²SCAN+rVV10": 19.5, "r²SCAN": 16.6, "PBEsol": 20.9, "LDA": 22.9, "HSE06": 16.5}, "PET-MAD": {"deepest_well_on_the_way_under_both_polar_states_meV_per_formula_unit": 10}, "r²SCAN+rVV10": {"barrier_eV_per_cell": 0.62, "barrier_over_the_lowest_uniform_one": 0.75, "rows_of_oxygen_at_the_top": {"under a fifth of the way": 0, "on their way": 3, "over four fifths of the way": 13}}, "top": {"r²SCAN+rVV10": {"a_b_c_A": [5.262, 4.996, 5.054], "volume_per_cation_site_A3": 33.22, "by_element": {"Al": {"coordination": 4.8, "bond_A": 1.871, "bader_charge_e": 2.59}, "Hf": {"coordination": 6.1, "bond_A": 2.106, "bader_charge_e": 2.73}, "Zr": {"coordination": 6.3, "bond_A": 2.129, "bader_charge_e": 2.69}, "Si": {"coordination": 5.2, "bond_A": 1.778, "bader_charge_e": 3.32}, "O": {"coordination": 3.0, "bond_A": 2.08, "bader_charge_e": -1.38}}, "mean_anion_shifts_from_fluorite_A": {"tetragonal_along_a": 0.367, "polar_along_c": -0.128, "antipolar_along_c": 0.185}}, "gap_eV": {"r²SCAN+rVV10": 4.05, "HSE06": 5.17}}}, "changes": {"from": "Hf0.5Zr0.5O2, stress-free", "the barrier to uniform reversal with the layers changing roles, in meV per formula unit": "Not compared, as the two cases' bands pass by different structures halfway.", "the barrier to uniform reversal across the cation planes, in meV per formula unit": {"r²SCAN+rVV10": 8.7, "r²SCAN": 3.4, "PBEsol": -0.6, "LDA": 3.1, "HSE06": -4.1, "methods_agree_on_the_sign": "no"}, "the barrier on the lowest free path found, in meV per formula unit": {"r²SCAN+rVV10": -37.3, "r²SCAN": -44.8, "PBEsol": -35.4, "LDA": -33.0, "methods_agree_on_the_sign": "yes", "note": "The two paths lead to different reversed states, by different routes, which the methods can rank differently."}, "the polarisation that reverses across the cation planes, in μC/cm²": {"r²SCAN+rVV10": 14.8, "r²SCAN": 14.8, "PBEsol": 13.7, "LDA": 13.1, "methods_agree_on_the_sign": "yes"}}, "r²SCAN+rVV10_structure_at_the_top_with_the_layers_changing_roles": {"cell_A": [[10.466, 0.0, 0.0], [0.0, 10.028, 0.0], [0.0, 0.0, 10.082]], "fractional_positions": {"Al": "0.9983 0.9934 0.0087; 0.5310 0.5015 0.5243", "Hf": "0.0158 0.9944 0.5265; 0.0006 0.2377 0.7714; 0.0083 0.4983 0.5098; 0.9913 0.7623 0.2590; 0.2597 0.2702 0.5204; 0.2659 0.7351 0.5013; 0.4952 0.2719 0.2942; 0.4871 0.2644 0.7821; 0.5145 0.5032 0.0238; 0.5001 0.7418 0.2685; 0.7338 0.9944 0.7691; 0.7562 0.2425 0.0117; 0.7635 0.2458 0.5177; 0.7531 0.7565 0.0156", "Zr": "0.9925 0.2313 0.2529; 0.0041 0.4928 0.0195; 0.9801 0.7503 0.7643; 0.2505 0.0104 0.2746; 0.2613 0.0156 0.7587; 0.2592 0.2719 0.0476; 0.2340 0.4982 0.7691; 0.2584 0.7459 0.0217; 0.4916 0.0073 0.0222; 0.5031 0.9975 0.5170; 0.4853 0.7462 0.7591; 0.7373 0.9962 0.2642; 0.7505 0.4925 0.2683; 0.7397 0.4897 0.7641; 0.7568 0.7524 0.5160", "Si": "0.2247 0.5148 0.2733", "O": "0.1550 0.1299 0.1449; 0.0968 0.1253 0.3901; 0.1586 0.1318 0.6350; 0.0866 0.0793 0.8789; 0.0976 0.3754 0.1542; 0.1788 0.4035 0.3955; 0.0954 0.3749 0.6436; 0.1436 0.3652 0.9001; 0.1754 0.6025 0.1352; 0.0928 0.6157 0.3606; 0.1566 0.6202 0.6212; 0.0937 0.6392 0.8898; 0.0901 0.8664 0.0996; 0.1495 0.8699 0.3885; 0.1047 0.8828 0.6734; 0.4073 0.1525 0.1455; 0.3480 0.1343 0.3975; 0.4093 0.1207 0.6511; 0.3392 0.1419 0.8994; 0.3360 0.4091 0.1870; 0.4246 0.3768 0.4437; 0.3375 0.3609 0.6774; 0.3936 0.3875 0.9181; 0.4196 0.6587 0.1027; 0.3287 0.6246 0.3436; 0.4156 0.6212 0.6046; 0.3341 0.6417 0.8624; 0.3396 0.8983 0.1321; 0.4001 0.8716 0.3837; 0.3494 0.8732 0.6282; 0.3789 0.8835 0.8833; 0.6572 0.1087 0.1158; 0.5891 0.1116 0.3717; 0.6624 0.1079 0.6179; 0.5864 0.1116 0.8717; 0.5969 0.3708 0.1508; 0.6622 0.3626 0.3935; 0.5922 0.3745 0.6487; 0.6437 0.3658 0.8988; 0.6635 0.6142 0.1235; 0.5850 0.5974 0.3729; 0.6620 0.6071 0.6135; 0.5838 0.6062 0.8647; 0.5923 0.8695 0.1388; 0.6461 0.8612 0.3869; 0.6012 0.8654 0.6388; 0.6381 0.8633 0.8890; 0.9105 0.1135 0.1072; 0.8396 0.1374 0.3639; 0.9160 0.1366 0.6174; 0.8348 0.1434 0.8568; 0.8504 0.3671 0.1379; 0.9133 0.3781 0.3848; 0.8504 0.3805 0.6367; 0.8996 0.3806 0.8877; 0.9124 0.6305 0.1232; 0.8439 0.6398 0.3691; 0.9097 0.6365 0.6178; 0.8336 0.6389 0.8687; 0.8412 0.8643 0.1551; 0.9041 0.8859 0.3964; 0.8518 0.8815 0.6452; 0.8980 0.8867 0.9028"}}, "notes_on_the_results": {"doubts": ["The cell that is listed as the polar phase is strongly distorted, and lies 25% of the way to the tetragonal phase. The other energies count from it.", "In r²SCAN, the reversed state of the route with the layers changing roles relaxed to a structure nearer to the tetragonal phase. It ended 0.30 Å rms from the pure tetragonal phase, with 0 atoms over 0.7 Å from its sites, and 10% of the way to the monoclinic phase."]}, "run_times": ["tighter r²SCAN+rVV10 relaxations of the phases in our DFT code, 12 runs (95 atoms): 61 to 269 s each on 8 vCPUs (AMD EPYC, AMD EPYC 9755, Intel Xeon).", "one route's r²SCAN+rVV10 relaxations and elastic bands in our DFT code, with starts and steps from PET-MAD, 3 runs (95 atoms): 1,239 to 6,618 s each on 8 vCPUs (AMD EPYC, Intel Xeon).", "a search for paths with PET-MAD, and its r²SCAN+rVV10 saddles in our DFT code, 2 runs (95 atoms): 662 to 1,498 s each on 16 vCPUs (Intel Xeon).", "r²SCAN+rVV10 single points in our DFT code, with a search for lower electronic states and Bader charges (95 atoms): 1,417 s on 8 vCPUs (Intel Xeon).", "the phases, bands and saddle relaxed again in r²SCAN, in our DFT code, with steps from PET-MAD (95 atoms): 3,679 s on 8 vCPUs (Intel Xeon).", "tighter r²SCAN relaxations of the phases in our DFT code (95 atoms): 269 s on 8 vCPUs (Intel Xeon).", "r²SCAN single points in our DFT code, with a search for lower electronic states (95 atoms): 1,226 s on 8 vCPUs (Intel Xeon).", "the phases, bands and saddle relaxed again in PBEsol, in our DFT code, with steps from PET-MAD (95 atoms): 868 s on 8 vCPUs (Intel Xeon).", "tighter PBEsol relaxations of the phases in our DFT code (95 atoms): 167 s on 8 vCPUs (Intel Xeon).", "PBEsol single points in our DFT code, with a search for lower electronic states (95 atoms): 112 s on 8 vCPUs (AMD EPYC).", "the phases, bands and saddle relaxed again in LDA, in our DFT code, with steps from PET-MAD (95 atoms): 943 s on 8 vCPUs (Intel Xeon).", "tighter LDA relaxations of the phases in our DFT code (95 atoms): 290 s on 8 vCPUs (Intel Xeon).", "LDA single points in our DFT code, with a search for lower electronic states (95 atoms): 167 s on 8 vCPUs (Intel Xeon).", "HSE06 single points in our DFT code, with a search for lower electronic states (95 atoms): 2,088 s on 16 vCPUs (AMD EPYC).", "r²SCAN+rVV10 single points in our DFT code, with a search for lower electronic states and Berry phases (95 atoms): 2,058 s on 8 vCPUs (AMD EPYC).", "r²SCAN single points in our DFT code, with a search for lower electronic states and Berry phases (95 atoms): 864 s on 8 vCPUs (Intel Xeon).", "PBEsol single points in our DFT code, with a search for lower electronic states and Berry phases (95 atoms): 379 s on 8 vCPUs (Intel Xeon).", "LDA single points in our DFT code, with a search for lower electronic states and Berry phases (95 atoms): 322 s on 8 vCPUs (Intel Xeon).", "r²SCAN+rVV10 single points in our DFT code, with a search for lower electronic states, 2 runs (95 atoms): 177 to 287 s each on 8 vCPUs (AMD EPYC, Intel Xeon).", "HSE06 single points in our DFT code, with a search for lower electronic states (95 atoms): 15 s on one H100."]}